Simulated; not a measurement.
{"property": "hyperfine couplings of a paramagnetic defect, as ESR and ENDOR would see them", "host": "α-quartz SiO₂", "formula": "SiO2", "defect": "N on a site of O next to an interstitial Li", "symbol": "N_O–Li_i", "charge": 1, "spin_S": "1/2", "method": "Every coupling is calculated by DFT, and not measured, in the plane-wave PAW program VASP 6.6.1 (a patched build), with the tensors as in Szász, Hornos, Marsman and Gali (Phys. Rev. B 88, 075202). Each is under its method's name: the screened hybrid HSE06; DD-PBE0, an unscreened hybrid with a share of 1/ε∞ = 0.417 of exact exchange (with ε∞ from r²SCAN in our DFT code); the meta-GGA r²SCAN; or the GGA PBEsol. With less exact exchange a trapped carrier tends to spread further. The cell has 144 sites, on r²SCAN's lattice from our DFT code, with the Γ point alone, a cutoff of 435 eV and the PAW files Li_sv_GW, N, O and Si_GW. The starting structure and the spin came from an earlier search over sites, shapes and spins, in r²SCAN and HSE06 in our DFT code. HSE06 relaxed it at that spin, aiming at forces under 0.05 eV/Å. Each method was then made self-consistent at that one structure and spin, from HSE06's orbitals. The contact term includes VASP's perturbative term for the core's polarisation at N and O, which VASP finds with a GGA's potential in every method. It leaves out the frozen core's polarisation at Si. The calculation is scalar-relativistic, with no spin–orbit coupling, and so has no g shift and no orbital term. It has no vibrations either. Nuclear spins, moments and abundances are from EasySpin's table, after Stone (IAEA INDC(NDS)-0658 and 0650).", "lab_check": "For nuclei other than transition-metal guests' own, the method passed its check against 73 measured couplings of 45 centres: HSE06's median error in a coupling's size was 7%, with 65 within 30%. DD-PBE0's was 7%, r²SCAN's 10% and PBEsol's 19%. HSE06's median error in 16 measured quadrupole couplings' sizes was 8%, and 58 of 71 centres had the point group of their source's model. Signs weren't checked, and many of the measured values were read from abstracts or from others' tables. Another 8 measured centres have no finished calculation.", "known_error": "In tests in HSE06 on a few centres, the largest coupling of the atom with the most spin changed by up to 7% in a cell twice as large (5 centres, in SiC, AlN, Si₃N₄ and HfO₂), by up to 3% with a higher cutoff and finer grids (9 centres), and by under 1% when relaxed further (10). In the first two of those tests, weaker couplings changed by up to 11% and 6%. All of those were at the Γ point. For five more centres in smaller cells of InGaZnO₄, In₂O₃ and ZnO, three of them at a mean-value point, the higher cutoff and finer grids changed none by over 4%. In narrower gaps the spin reaches further, and the errors are larger: for Se⁺ in Si, in PBEsol, 512 sites on a mesh changed the nearest Si's coupling by about 20%, and a weaker one by over a factor of two. Each PAW file was tested on a few small radicals or free ions, against all-electron X2C in PySCF in the same functional, with the coupling's operator by our own code. Each isotope below has VASP's error in a for the worst test with s-like spin, and for the worst with pure p or d spin, whose a comes from polarisation alone, where there was such a test. Those errors are percentages of the all-electron HSE06 value, and a positive one lies on the side away from zero. With p or d spin, much of r²SCAN's and PBEsol's difference from HSE06 in a is this error in the core's treatment, so b and the atoms' spins compare the functionals more fairly. The field gradients weren't tested in that way. Quadrupole couplings of B, Zn, Ga, Ge and In may be somewhat off. Searching 61 defects again, with three times the random moves, found a lower state at 7 of their 183 stable charges (4%).", "definitions": "Couplings are for H = S·A·I, with the state's whole spin S, and include the sign of the isotope's magnetic moment. The isotropic part a is the contact term. The axial part b is half of the dipolar principal value of largest size, so an axial tensor has a + 2b along its axis and a − b across it. At g = 2, 28.0 MHz splits a line by 1 mT. Vzz is the electric field gradient's principal value of largest size, and η is |Vxx − Vyy|/|Vzz|. In the methods other than HSE06, b and Vzz are from the principal values whose axes lie nearest to HSE06's. An atom's spin is the net spin, in electrons, of all the space that is nearer to it than to any other atom, so a vacancy's is shared among its neighbours. The parts by angular momentum are those within its PAW sphere, which misses much of a diffuse orbital and can take in some of a neighbour's. Places are in Å from the defect's middle. They and the axes are in the Cartesian frame of the primitive cell below. A small v is a vacancy.", "notes": ["The quadrupole coupling of Li may be somewhat too large. "], "structure_in_HSE06": {"in_words": "One Li lies between the sites, with 3 O at 1.94 to 1.98 Å, 1 N at 2.00 Å and 2 Si at 2.58 Å. One N lies on a 2-fold site of O, with 2 Si at 1.72 to 1.73 Å and 1 Li at 2.00 Å. Those two atoms are 2.00 Å apart.", "atoms_as_element_x_y_z_spin": ["Li -0.72 0.57 0.40 0.00", "N 0.72 -0.57 -0.40 0.87", "Si 1.86 0.54 0.26 0.01", "Si 0.72 -1.81 -1.60 0.00", "O -2.25 -0.17 1.34 0.00", "O 0.83 1.64 0.91 0.00", "O -2.20 1.16 -0.77 0.00"]}, "spin_on_all_atoms_by_element": {"HSE06": {"Li": 0.0, "N": 0.87, "O": 0.11, "Si": 0.01}, "DD-PBE0": {"Li": 0.0, "N": 0.9, "O": 0.09, "Si": 0.01}, "r²SCAN": {"Li": 0.0, "N": 0.85, "O": 0.14, "Si": 0.0}, "PBEsol": {"Li": 0.0, "N": 0.79, "O": 0.2, "Si": 0.01}}, "isotopes": {"¹⁴N": {"I": "1", "γ/2π_MHz/T": 3.078, "Q_barn": 0.02044, "natural_abundance_percent": 99.632, "tests_on_radicals": {"with s-like spin": {"all_electron_a_in_HSE06_MHz": 127, "VASP's_error_percent": {"HSE06": 2, "r²SCAN": 13, "PBEsol": 5}}, "with pure p spin": {"all_electron_a_in_HSE06_MHz": 26.2, "VASP's_error_percent": {"HSE06": 6, "r²SCAN": 67, "PBEsol": 22}}, "VASP's_error_in_b_in_HSE06_percent": 3}}, "⁷Li": {"I": "3/2", "γ/2π_MHz/T": 16.548, "Q_barn": -0.04, "natural_abundance_percent": 92.41, "tests_on_radicals": {"with s-like spin": {"all_electron_a_in_HSE06_MHz": 385, "VASP's_error_percent": {"HSE06": -5, "r²SCAN": -7, "PBEsol": -4}}}}, "²⁹Si": {"I": "1/2", "γ/2π_MHz/T": -8.465, "natural_abundance_percent": 4.6832, "tests_on_radicals": {"with s-like spin": {"all_electron_a_in_HSE06_MHz": -416, "VASP's_error_percent": {"HSE06": 1, "r²SCAN": -5, "PBEsol": 2}}, "with pure p spin": {"all_electron_a_in_HSE06_MHz": -145, "VASP's_error_percent": {"HSE06": 3, "r²SCAN": -15, "PBEsol": 8}}, "VASP's_error_in_b_in_HSE06_percent": -1}}, "¹⁷O": {"I": "5/2", "γ/2π_MHz/T": -5.774, "Q_barn": -0.0256, "natural_abundance_percent": 0.038, "tests_on_radicals": {"with s-like spin": {"all_electron_a_in_HSE06_MHz": -275, "VASP's_error_percent": {"HSE06": 3, "r²SCAN": 15, "PBEsol": 6}}, "with pure p spin": {"all_electron_a_in_HSE06_MHz": -58.8, "VASP's_error_percent": {"HSE06": 5, "r²SCAN": 69, "PBEsol": 19}}, "VASP's_error_in_b_in_HSE06_percent": 2}}}, "about_the_shells": "No symmetry was imposed on the runs. The approximate point group has those of the crystal's operations that keep the nearby atoms within 0.07 Å (0.2 Å in a flexible network, if its bonds match), and the main spins and their couplings within 15%, in HSE06 or on a mesh if one was run. Spins and tensors are averaged over it, since the supercell and its k-point often have less symmetry than the defect. Where they split like nuclei by more than that, the group found is too low. A shell is the nuclei of one element that lie about as far from the defect's middle and whose principal values match within about 5% of the largest, by symmetry or by chance. Its values are their mean, and its place, neighbours and axis are those of one of them. Only the defect's own atoms, those with the most spin and the most strongly coupled are given, and none that lies nearly as close to the defect's image in the next cell. The values are for one frozen structure, whose spin can be gathered on fewer atoms than ESR finds. A real centre that hops or tunnels between like distortions shows their average, and one on another of the host's sites may differ.", "approximate_point_group": "C1", "shells": [{"nucleus": "¹⁴N", "count": 1, "role": "the defect's own and the one with the most spin in HSE06", "place_Å": "0.72 -0.57 -0.40", "neighbours": "2 Si at 1.72 to 1.73 Å and 1 Li at 2.00 Å", "spin_on_each_atom": {"HSE06": 0.874, "DD-PBE0": 0.899, "r²SCAN": 0.854, "PBEsol": 0.785}, "spin_in_its_sphere_in_HSE06": {"s": 0.02, "p": 0.551}, "isotropic_a_MHz": {"HSE06": 25.2, "DD-PBE0": 29.0, "r²SCAN": 49.6, "PBEsol": 18.1}, "core's_part_of_a_in_HSE06_MHz": -38.8, "axial_b_MHz": {"HSE06": 39.9, "DD-PBE0": 40.6, "r²SCAN": 39.5, "PBEsol": 35.7}, "principal_values_in_HSE06_MHz": [105, -15.1, -14.4], "axis_of_b_in_HSE06": "0.13 -0.65 0.75", "quadrupole_coupling_eQVzz/h_MHz": {"HSE06": 5.77, "DD-PBE0": 5.88, "r²SCAN": 5.65, "PBEsol": 5.15}, "η_in_HSE06": 0.53}, {"nucleus": "⁷Li", "count": 1, "role": "the defect's own", "place_Å": "-0.72 0.57 0.40", "from_the_nearest_atom_with_the_most_spin_Å": 2.0, "neighbours": "3 O at 1.94 to 1.98 Å, 1 N at 2.00 Å and 2 Si at 2.58 Å", "spin_on_each_atom": {"HSE06": 0.003, "DD-PBE0": 0.002, "r²SCAN": 0.001, "PBEsol": 0.003}, "spin_in_its_sphere_in_HSE06": {"p": -0.001}, "isotropic_a_MHz": {"HSE06": -3.38, "DD-PBE0": -3.79, "PBEsol": -2.88}, "axial_b_MHz": {"HSE06": 2.62, "DD-PBE0": 2.68, "r²SCAN": 2.54, "PBEsol": 2.39}, "principal_values_in_HSE06_MHz": [-6.42, -5.59, 1.86], "axis_of_b_in_HSE06": "0.73 -0.51 -0.46", "quadrupole_coupling_eQVzz/h_MHz": {"HSE06": -0.09, "DD-PBE0": -0.09, "r²SCAN": -0.1, "PBEsol": -0.09}}, {"nucleus": "²⁹Si", "count": 1, "place_Å": "1.86 0.54 0.26", "from_the_nearest_atom_with_the_most_spin_Å": 1.72, "neighbours": "3 O at 1.59 to 1.64 Å, 1 N at 1.72 Å and 1 Li at 2.58 Å", "spin_on_each_atom": {"HSE06": 0.006, "DD-PBE0": 0.006, "r²SCAN": 0.002, "PBEsol": 0.005}, "spin_in_its_sphere_in_HSE06": {"s": -0.004, "p": -0.007, "d": 0.006}, "isotropic_a_MHz": {"HSE06": 35.6, "DD-PBE0": 38.7, "r²SCAN": 37.9, "PBEsol": 31.4}, "axial_b_MHz": {"HSE06": -0.64, "DD-PBE0": -0.69, "r²SCAN": -0.57, "PBEsol": -0.57}, "principal_values_in_HSE06_MHz": [36.8, 35.6, 34.3]}, {"nucleus": "²⁹Si", "count": 1, "place_Å": "0.72 -1.81 -1.60", "from_the_nearest_atom_with_the_most_spin_Å": 1.73, "neighbours": "3 O at 1.60 to 1.61 Å and 1 N at 1.73 Å", "spin_on_each_atom": {"HSE06": 0.003, "DD-PBE0": 0.003, "r²SCAN": -0.001, "PBEsol": 0.002}, "spin_in_its_sphere_in_HSE06": {"s": -0.004, "p": -0.007, "d": 0.004}, "isotropic_a_MHz": {"HSE06": 34.6, "DD-PBE0": 37.4, "r²SCAN": 37.3, "PBEsol": 31.2}, "axial_b_MHz": {"HSE06": -0.58, "DD-PBE0": -0.64, "r²SCAN": -0.55, "PBEsol": -0.53}, "principal_values_in_HSE06_MHz": [35.4, 34.9, 33.4], "axis_of_b_in_HSE06": "-0.13 0.97 -0.22"}, {"nucleus": "¹⁷O", "count": 1, "place_Å": "-0.29 -1.29 -2.75", "from_the_nearest_atom_with_the_most_spin_Å": 2.65, "neighbours": "2 Si at 1.61 to 1.62 Å", "spin_on_each_atom": {"HSE06": 0.023, "DD-PBE0": 0.018, "r²SCAN": 0.028, "PBEsol": 0.04}, "spin_in_its_sphere_in_HSE06": {"s": 0.001, "p": 0.019}, "isotropic_a_MHz": {"HSE06": -10.4, "DD-PBE0": -10.7, "r²SCAN": -12.0, "PBEsol": -9.24}, "core's_part_of_a_in_HSE06_MHz": 3.17, "axial_b_MHz": {"HSE06": -4.37, "DD-PBE0": -3.57, "r²SCAN": -5.41, "PBEsol": -6.91}, "principal_values_in_HSE06_MHz": [-19.2, -6.21, -5.92], "axis_of_b_in_HSE06": "0.20 0.74 0.65", "quadrupole_coupling_eQVzz/h_MHz": {"HSE06": -5.3, "DD-PBE0": -5.43, "r²SCAN": -4.99, "PBEsol": -4.85}, "η_in_HSE06": 0.22}, {"nucleus": "¹⁷O", "count": 1, "place_Å": "0.21 -3.14 -0.88", "from_the_nearest_atom_with_the_most_spin_Å": 2.67, "neighbours": "2 Si at 1.60 to 1.62 Å", "spin_on_each_atom": {"HSE06": 0.026, "DD-PBE0": 0.02, "r²SCAN": 0.033, "PBEsol": 0.044}, "spin_in_its_sphere_in_HSE06": {"s": 0.001, "p": 0.023}, "isotropic_a_MHz": {"HSE06": -2.63, "DD-PBE0": -3.57, "r²SCAN": -3.76, "PBEsol": -0.78}, "core's_part_of_a_in_HSE06_MHz": 3.99, "axial_b_MHz": {"HSE06": -5.14, "DD-PBE0": -4.24, "r²SCAN": -6.34, "PBEsol": -7.76}, "principal_values_in_HSE06_MHz": [-12.9, 2.57, 2.47], "axis_of_b_in_HSE06": "0.30 0.75 0.59", "quadrupole_coupling_eQVzz/h_MHz": {"HSE06": -5.33, "DD-PBE0": -5.47, "r²SCAN": -5.02, "PBEsol": -4.91}, "η_in_HSE06": 0.2}, {"nucleus": "¹⁷O", "count": 1, "place_Å": "2.74 1.16 -0.91", "from_the_nearest_atom_with_the_most_spin_Å": 2.71, "neighbours": "2 Si at 1.59 to 1.62 Å", "spin_on_each_atom": {"HSE06": 0.019, "DD-PBE0": 0.015, "r²SCAN": 0.024, "PBEsol": 0.032}, "spin_in_its_sphere_in_HSE06": {"s": 0.001, "p": 0.016}, "isotropic_a_MHz": {"HSE06": -4.83, "DD-PBE0": -5.13, "r²SCAN": -5.92, "PBEsol": -3.78}, "core's_part_of_a_in_HSE06_MHz": 2.77, "axial_b_MHz": {"HSE06": -3.68, "DD-PBE0": -3.08, "r²SCAN": -4.53, "PBEsol": -5.5}, "principal_values_in_HSE06_MHz": [-12.2, -1.29, -1.02], "axis_of_b_in_HSE06": "0.88 0.33 0.34", "quadrupole_coupling_eQVzz/h_MHz": {"HSE06": -5.17, "DD-PBE0": -5.29, "r²SCAN": -4.87, "PBEsol": -4.76}, "η_in_HSE06": 0.14}, {"nucleus": "¹⁷O", "count": 1, "place_Å": "2.71 -0.13 1.43", "from_the_nearest_atom_with_the_most_spin_Å": 2.75, "neighbours": "2 Si at 1.59 to 1.62 Å", "spin_on_each_atom": {"HSE06": 0.025, "DD-PBE0": 0.021, "r²SCAN": 0.031, "PBEsol": 0.04}, "spin_in_its_sphere_in_HSE06": {"p": 0.023}, "isotropic_a_MHz": {"HSE06": -0.95, "DD-PBE0": -1.93, "r²SCAN": -2.09, "PBEsol": 0.54}, "core's_part_of_a_in_HSE06_MHz": 3.98, "axial_b_MHz": {"HSE06": -5.06, "DD-PBE0": -4.29, "r²SCAN": -6.09, "PBEsol": -7.12}, "principal_values_in_HSE06_MHz": [-11.1, 4.14, 4.08], "axis_of_b_in_HSE06": "0.77 0.49 0.40", "quadrupole_coupling_eQVzz/h_MHz": {"HSE06": -5.22, "DD-PBE0": -5.36, "r²SCAN": -4.92, "PBEsol": -4.84}, "η_in_HSE06": 0.34}], "agreement_between_methods": {"about": "Each is against HSE06. The overlap is 1 − Σ|s − s′|/Σ(|s| + |s′|) over all atoms, and is 1 where their spins are the same. The counts and the mean are over the shells above that have a principal value of 5 MHz or more in HSE06, and the mean is of the changes' sizes, in the principal value whose axis lies nearest to that of HSE06's largest.", "DD-PBE0": {"overlap_of_the_atoms'_spins": 0.97, "shells_with_the_same_sign_of_a": "8 of 8", "same_strongest_shell": true, "mean_change_in_the_largest_principal_value_percent": 7}, "r²SCAN": {"overlap_of_the_atoms'_spins": 0.97, "shells_with_the_same_sign_of_a": "7 of 7", "same_strongest_shell": true, "mean_change_in_the_largest_principal_value_percent": 19}, "PBEsol": {"overlap_of_the_atoms'_spins": 0.91, "shells_with_the_same_sign_of_a": "7 of 8", "same_strongest_shell": true, "mean_change_in_the_largest_principal_value_percent": 17}}, "host_crystal": {"space_group": "P3_221", "primitive_cell_Å": ["4.9192 0.0000 0.0000", "-2.4596 4.2602 0.0000", "0.0000 0.0000 5.4160"], "supercell_matrix": [[-2, 1, 0], [-2, -3, 0], [2, 1, 2]], "nearest_image_Å": 13}, "run_times": ["a rough start in PBEsol or PBEsol+U, an HSE06 relaxation, and the couplings in HSE06 and then in the three other methods, in VASP (145 atoms): 2,992 s on 16 vCPUs (Intel Xeon)."]}